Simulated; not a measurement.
{"formula": "AgFeBr4", "space_group": "P-42c", "property": "altermagnetism and spin splitting", "method": {"name": "r²SCAN+U+rVV10 (U = 2.5 eV on Fe)", "program": "dft", "known_error": "Its classing of a given order agreed with a second analysis for all 137 antiferromagnets in our tests, and r²SCAN overstated the largest splitting by 40% in the one metal that we set against photoemission (Yang et al., arXiv:2405.12575)."}, "notes": ["These values belong to the calculated collinear order, which may well not be the real one, and another order would have others.", "The remaining notes are on the crystal's structure and ground state.", "In our tests on five chlorides and bromides, the gap in r²SCAN with a U was up to 1.5 eV too narrow.", "r²SCAN+U+rVV10 can choose the wrong magnetic order, or give one to a crystal that really has none."], "caution": "The crystal's structure or ground state is in some doubt; see the notes after the results.", "structure": {"cell": {"a": 5.794, "c": 11.199}, "sites": [["Ag", "2e", 0, 0, 0], ["Fe", "2b", 0.5, 0, 0.25], ["Br", "8n", 0.2568, 0.2769, 0.6334]], "relaxed_in": "r²SCAN+U+rVV10 (U = 2.5 eV on Fe)", "starting_structure": "a calculated one from the Alexandria database"}, "values": {"is_altermagnet": true, "largest_spin_moment_within_a_sphere_μB": 3.88, "wave_type": "d", "mean_splitting_in_the_top_1_eV_of_filled_states_eV": 0.056, "mean_splitting_in_the_bottom_1_eV_of_empty_states_eV": 0.017, "largest_splitting_in_those_filled_states_eV": 0.384, "is_clearly_below_other_sorts_of_order": false, "best_other_order_less_best_altermagnet_meV_per_magnetic_atom": 0.4}, "ground_state": {"method": "r²SCAN+U+rVV10", "program": "dft", "energy_above_hull_meV_per_atom": 40, "magnetic_order": "antiferromagnetic"}, "notes_on_the_results": {"notes": ["In the calculated order, spins are parallel out to 5.79 Å, and opposed in all of the Fe–Fe pairs at 6.94 Å and in none at 8.19 Å. The real crystal's pattern can be another.", "It is an altermagnet, of d-wave type. No translation or inversion takes one spin's atoms to the other's, but a fourfold rotoinversion does. So the two spins' bands are split, with a sign that changes across two surfaces through Γ. Of the orders that were searched, the best that isn't an altermagnet lies within 0.5 meV per Fe of it, which is too close to rank. That compares the best order of each sort on the structure and k-points of the search's rougher runs, and so leaves out what each gains by relaxing. An order that alternates from cell to cell is no altermagnet. For each of the 5 distinct ways to double the cell, the one that is most like this order was also run, with no atom moved from this order's own relaxed structure. The lowest of those, which alternates across the (101) planes, lies within 0.5 meV per Fe of it, which is too close to rank. The energy that is given for the best other order counts the lowest of the doubled cells too.", "The splittings leave out spin–orbit coupling, and are between each band and the same band of the other spin at its k-point. A mean splitting is over a mesh of 251 k-points that is skewed to keep off the planes where symmetry allows no splitting. The largest splitting found in the top 1 eV of the filled states is 0.38 eV, between −0.74 and −0.36 eV from the valence top, at a point near k = (0.5, 0, 0.17). Bands are paired in order of energy, which understates a splitting where they cross. Here k is in the reciprocal axes of the conventional cell.", "The remaining notes are on the crystal's structure and ground state.", "Another structure of this formula, one from the Materials Project in space group P2_1/c, lies 15 meV per atom below the crystal."]}, "run_times": {"this_property": ["r²SCAN+U+rVV10 single point with band energies (12 atoms, 100 k-points, bands at 125 k-points, spin-polarised): 40 s on 16 vCPUs (Intel Xeon).", "r²SCAN+U+rVV10 single point (12 atoms, 64 k-points, spin-polarised): 68 s on 4 vCPUs (Intel Xeon).", "r²SCAN+U+rVV10 single point, 5 runs (24 atoms, 32 k-points, spin-polarised): 20 to 41 s each on 16 vCPUs, summing to 2.9 min.", "Together these used 62 vCPU-minutes."]}}